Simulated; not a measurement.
{"material": "amorphous Y₀.₆Ho₀.₄O₁.₅ on 4H-SiC", "family": "amorphous insulators on GaN and silicon carbide", "design": {"channel": "4H-SiC", "host": "Y", "guest": "Ho", "share": 0.4, "nitrogen": 0}, "what": "one periodic stack of amorphous Y₀.₆Ho₀.₄O₁.₅ and 4H-SiC(0001), with two interfaces", "formula": "Ho15Y23C120H24O69Si120", "method": "Quenched from the melt with the learned potential PET-MAD, and partly relaxed in r²SCAN (our DFT code) with the channel's inner planes held. The barriers use this stack's line-up, HSE06 edges for the channel, and dielectric-dependent PBE0 edges for the vibrating glass. The channel is two mirrored halves, whose backs are capped with hydrogen and face each other across a gap.", "check_against_measurements": {"summary": "Barriers for holes were compared with 18 photoemission values from three groups, mostly of simple oxides on GaN. A change of insulator within one group's values was 0.63 eV off, against 1.03 eV for predicting no change, but among the metal oxides alone it was hardly better than predicting no change. Barriers for electrons failed the same check (1.6 eV off, no better than no change), and oxynitrides, the interface's own dipole and the other properties are unchecked.", "properties": {"barrier for holes": {"bar": "missed, with an error in a change of 0.63 eV, where 0.5 was allowed and predicting no change gives 1.03", "least_change_taken_as_resolved": "0.65 eV"}}, "failed": {"barrier for electrons": "an error in a change of 1.63 eV, against a bar of 0.50 and 1.60 for predicting no change"}}, "known_limit": "Against 12 measured cases on GaN and SiC, ten of this method's conduction edges were within about 0.8 eV, as often high as low. MgO's was about 3 eV too low, and that of an oxide of Al and Ti 1.5 eV too high. So a change in the barrier for electrons between insulators was no better than predicting none. Where our DFT code holds a lanthanide's 4f shell in the core, it uses pslibrary's PAW files with an added f projector. That projector was set by agreement with VASP, so a repeat in VASP isn't wholly independent.", "caveats": ["The learned potential treated Ho as Y. DFT has Ho with its 4f shell in the core, so the edges leave out any 4f levels.", "By our own rule, a cell is partly crystallised if its cations' strongest Bragg peak is over half a perfect crystal's. Glassy ones have 0.15 to 0.4 of it, and some lie between.", "The hybrid's gaps of these glasses can miss those of real films by about 2 eV either way. Silica's is 9.9 eV against a measured 8.9 (Afanas'ev and Stesmans, 2000), and MgO's barriers on GaN are 2.3 eV for holes and 0.1 for electrons, against a measured 1.2 and 2.8 (Supardan and colleagues, 2019)."], "quench_ps": 13.8, "partly_crystallised": false, "strongest_bragg_peak_of_the_cations": 0.38, "barriers_ev": {"electrons": 0.439, "holes": 2.025}, "r2scan_gap_at_one_k_point_ev": 1.108, "largest_force_left_ev_angstrom": 0.138, "structure_from_learned_potential": {"lattice_angstrom": [[9.228, 5.328, 0.0], [-9.228, 5.328, 0.0], [0.0, 0.0, 45.267]], "sites_fractional": [["Si", 0.0008, 0.5055, 0.6067], ["Si", 0.1698, 0.8404, 0.6055], ["Si", 0.9954, 0.9945, 0.6059], ["Si", 0.162, 0.3319, 0.6056], ["Si", 0.333, 0.671, 0.6067], ["Si", 0.3338, 0.1678, 0.6051], ["Si", 0.4946, 0.5018, 0.6056], ["Si", 0.6703, 0.8311, 0.6059], ["Si", 0.5045, 0.0003, 0.6046], ["Si", 0.6662, 0.3311, 0.6057], ["Si", 0.8272, 0.6605, 0.6072], ["Si", 0.8337, 0.1669, 0.6071], ["C", 0.1677, 0.6708, 0.5923], ["C", 0.3376, 0.0036, 0.5912], ["C", 0.1643, 0.1646, 0.5923], ["C", 0.3283, 0.5009, 0.5921], ["C", 0.5019, 0.832, 0.592], ["C", 0.5, 0.3354, 0.5923], ["C", 0.6648, 0.664, 0.5916], ["C", 0.8334, 0.0007, 0.5921], ["C", 0.6687, 0.1673, 0.5915], ["C", 0.8318, 0.4985, 0.5922], ["C", 0.9963, 0.8293, 0.5924], ["C", 0.9984, 0.3355, 0.5925], ["Si", 0.1668, 0.6672, 0.5502], ["Si", 0.3341, 0.0007, 0.5496], ["Si", 0.1659, 0.1661, 0.55], ["Si", 0.3322, 0.5004, 0.55], ["Si", 0.5002, 0.8327, 0.55], ["Si", 0.5002, 0.3338, 0.55], ["Si", 0.6665, 0.6662, 0.55], ["Si", 0.8333, 0.0003, 0.5501], ["Si", 0.6674, 0.167, 0.5498], ["Si", 0.8331, 0.4999, 0.5502], ["Si", 0.9988, 0.8321, 0.5503], ["Si", 0.9995, 0.3338, 0.5503], ["C", 0.1667, 0.5, 0.536], ["C", 0.3333, 0.8333, 0.536], ["C", 0.1667, 1.0, 0.536], ["C", 0.3333, 0.3333, 0.536], ["C", 0.5, 0.6667, 0.536], ["C", 0.5, 0.1667, 0.536], ["C", 0.6667, 0.5, 0.536], ["C", 0.8333, 0.8333, 0.536], ["C", 0.6667, 1.0, 0.536], ["C", 0.8333, 0.3333, 0.536], ["C", 0.0, 0.6667, 0.536], ["C", 0.0, 0.1667, 0.536], ["Si", 0.1667, 0.5, 0.4941], ["Si", 0.3333, 0.8333, 0.4941], ["Si", 0.1667, 1.0, 0.4941], ["Si", 0.3333, 0.3333, 0.4941], ["Si", 0.5, 0.6667, 0.4941], ["Si", 0.5, 0.1667, 0.4941], ["Si", 0.6667, 0.5, 0.4941], ["Si", 0.8333, 0.8333, 0.4941], ["Si", 0.6667, 1.0, 0.4941], ["Si", 0.8333, 0.3333, 0.4941], ["Si", 0.0, 0.6667, 0.4941], ["Si", 0.0, 0.1667, 0.4941], ["C", 0.1667, 0.6667, 0.4802], ["C", 0.3333, 0.0, 0.4802], ["C", 0.1667, 0.1667, 0.4802], ["C", 0.3333, 0.5, 0.4802], ["C", 0.5, 0.8333, 0.4802], ["C", 0.5, 0.3333, 0.4802], ["C", 0.6667, 0.6667, 0.4802], ["C", 0.8333, 0.0, 0.4802], ["C", 0.6667, 0.1667, 0.4802], ["C", 0.8333, 0.5, 0.4802], ["C", 0.0, 0.8333, 0.4802], ["C", 0.0, 0.3333, 0.4802], ["Si", 0.1667, 0.6667, 0.4385], ["Si", 0.3333, 0.0, 0.4385], ["Si", 0.1667, 0.1667, 0.4385], ["Si", 0.3333, 0.5, 0.4385], ["Si", 0.5, 0.8333, 0.4385], ["Si", 0.5, 0.3333, 0.4385], ["Si", 0.6667, 0.6667, 0.4385], ["Si", 0.8333, 0.0, 0.4385], ["Si", 0.6667, 0.1667, 0.4385], ["Si", 0.8333, 0.5, 0.4385], ["Si", 0.0, 0.8333, 0.4385], ["Si", 0.0, 0.3333, 0.4385], ["C", 1.0, 0.5, 0.4247], ["C", 0.1667, 0.8333, 0.4247], ["C", 0.0, 0.0, 0.4247], ["C", 0.1667, 0.3333, 0.4247], ["C", 0.3333, 0.6667, 0.4247], ["C", 0.3333, 0.1667, 0.4247], ["C", 0.5, 0.5, 0.4247], ["C", 0.6667, 0.8333, 0.4247], ["C", 0.5, 1.0, 0.4247], ["C", 0.6667, 0.3333, 0.4247], ["C", 0.8333, 0.6667, 0.4247], ["C", 0.8333, 0.1667, 0.4247], ["Si", 1.0, 0.5, 0.3829], ["Si", 0.1667, 0.8333, 0.3829], ["Si", 0.0, 0.0, 0.3829], ["Si", 0.1667, 0.3333, 0.3829], ["Si", 0.3333, 0.6667, 0.3829], ["Si", 0.3333, 0.1667, 0.3829], ["Si", 0.5, 0.5, 0.3829], ["Si", 0.6667, 0.8333, 0.3829], ["Si", 0.5, 1.0, 0.3829], ["Si", 0.6667, 0.3333, 0.3829], ["Si", 0.8333, 0.6667, 0.3829], ["Si", 0.8333, 0.1667, 0.3829], ["C", 0.1667, 0.6667, 0.369], ["C", 0.3333, 0.0, 0.369], ["C", 0.1667, 0.1667, 0.369], ["C", 0.3333, 0.5, 0.369], ["C", 0.5, 0.8333, 0.369], ["C", 0.5, 0.3333, 0.369], ["C", 0.6667, 0.6667, 0.369], ["C", 0.8333, 0.0, 0.369], ["C", 0.6667, 0.1667, 0.369], ["C", 0.8333, 0.5, 0.369], ["C", 0.0, 0.8333, 0.369], ["C", 0.0, 0.3333, 0.369], ["H", 0.1667, 0.6667, 0.3453], ["H", 0.3333, 0.0, 0.3453], ["H", 0.1667, 0.1667, 0.3453], ["H", 0.3333, 0.5, 0.3453], ["H", 0.5, 0.8333, 0.3453], ["H", 0.5, 0.3333, 0.3453], ["H", 0.6667, 0.6667, 0.3453], ["H", 0.8333, 0.0, 0.3453], ["H", 0.6667, 0.1667, 0.3453], ["H", 0.8333, 0.5, 0.3453], ["H", 0.0, 0.8333, 0.3453], ["H", 0.0, 0.3333, 0.3453], ["Si", 0.9986, 0.4991, 0.9974], ["Si", 0.1675, 0.8391, 0.9976], ["Si", 0.0026, 0.0075, 0.9999], ["Si", 0.1708, 0.3382, 0.0005], ["Si", 0.3356, 0.6698, 0.0084], ["Si", 0.3357, 0.1742, 0.9987], ["Si", 0.5081, 0.51, 0.001], ["Si", 0.6723, 0.839, 0.9996], ["Si", 0.4975, 0.0028, 0.9991], ["Si", 0.6692, 0.3337, 0.9993], ["Si", 0.8334, 0.6673, 0.9997], ["Si", 0.836, 0.1691, 0.0006], ["C", 0.1664, 0.6697, 0.0121], ["C", 0.3323, 0.0037, 0.0128], ["C", 0.1698, 0.1715, 0.014], ["C", 0.3367, 0.5034, 0.0149], ["C", 0.5024, 0.8378, 0.0136], ["C", 0.5033, 0.338, 0.0133], ["C", 0.6721, 0.6736, 0.0147], ["C", 0.8361, 0.0037, 0.0145], ["C", 0.6661, 0.166, 0.0136], ["C", 0.8355, 0.5013, 0.0133], ["C", 0.0016, 0.8367, 0.0126], ["C", 0.0031, 0.3377, 0.0136], ["Si", 0.1654, 0.6672, 0.0558], ["Si", 0.3328, 0.0011, 0.055], ["Si", 0.1669, 0.167, 0.0556], ["Si", 0.3337, 0.4997, 0.0568], ["Si", 0.5013, 0.835, 0.0563], ["Si", 0.5008, 0.3338, 0.0552], ["Si", 0.6684, 0.668, 0.0558], ["Si", 0.8342, 0.0005, 0.0557], ["Si", 0.6663, 0.1667, 0.0554], ["Si", 0.8334, 0.4997, 0.0551], ["Si", 0.0004, 0.8343, 0.055], ["Si", 1.0, 0.3339, 0.0554], ["C", 0.1667, 0.5, 0.0694], ["C", 0.3333, 0.8333, 0.0694], ["C", 0.1667, 1.0, 0.0694], ["C", 0.3333, 0.3333, 0.0694], ["C", 0.5, 0.6667, 0.0694], ["C", 0.5, 0.1667, 0.0694], ["C", 0.6667, 0.5, 0.0694], ["C", 0.8333, 0.8333, 0.0694], ["C", 0.6667, 1.0, 0.0694], ["C", 0.8333, 0.3333, 0.0694], ["C", 0.0, 0.6667, 0.0694], ["C", 0.0, 0.1667, 0.0694], ["Si", 0.1667, 0.5, 0.1112], ["Si", 0.3333, 0.8333, 0.1112], ["Si", 0.1667, 1.0, 0.1112], ["Si", 0.3333, 0.3333, 0.1112], ["Si", 0.5, 0.6667, 0.1112], ["Si", 0.5, 0.1667, 0.1112], ["Si", 0.6667, 0.5, 0.1112], ["Si", 0.8333, 0.8333, 0.1112], ["Si", 0.6667, 1.0, 0.1112], ["Si", 0.8333, 0.3333, 0.1112], ["Si", 0.0, 0.6667, 0.1112], ["Si", 0.0, 0.1667, 0.1112], ["C", 0.1667, 0.6667, 0.1252], ["C", 0.3333, 0.0, 0.1252], ["C", 0.1667, 0.1667, 0.1252], ["C", 0.3333, 0.5, 0.1252], ["C", 0.5, 0.8333, 0.1252], ["C", 0.5, 0.3333, 0.1252], ["C", 0.6667, 0.6667, 0.1252], ["C", 0.8333, 0.0, 0.1252], ["C", 0.6667, 0.1667, 0.1252], ["C", 0.8333, 0.5, 0.1252], ["C", 0.0, 0.8333, 0.1252], ["C", 0.0, 0.3333, 0.1252], ["Si", 0.1667, 0.6667, 0.1669], ["Si", 0.3333, 0.0, 0.1669], ["Si", 0.1667, 0.1667, 0.1669], ["Si", 0.3333, 0.5, 0.1669], ["Si", 0.5, 0.8333, 0.1669], ["Si", 0.5, 0.3333, 0.1669], ["Si", 0.6667, 0.6667, 0.1669], ["Si", 0.8333, 0.0, 0.1669], ["Si", 0.6667, 0.1667, 0.1669], ["Si", 0.8333, 0.5, 0.1669], ["Si", 0.0, 0.8333, 0.1669], ["Si", 0.0, 0.3333, 0.1669], ["C", 1.0, 0.5, 0.1807], ["C", 0.1667, 0.8333, 0.1807], ["C", 0.0, 0.0, 0.1807], ["C", 0.1667, 0.3333, 0.1807], ["C", 0.3333, 0.6667, 0.1807], ["C", 0.3333, 0.1667, 0.1807], ["C", 0.5, 0.5, 0.1807], ["C", 0.6667, 0.8333, 0.1807], ["C", 0.5, 1.0, 0.1807], ["C", 0.6667, 0.3333, 0.1807], ["C", 0.8333, 0.6667, 0.1807], ["C", 0.8333, 0.1667, 0.1807], ["Si", 1.0, 0.5, 0.2225], ["Si", 0.1667, 0.8333, 0.2225], ["Si", 0.0, 0.0, 0.2225], ["Si", 0.1667, 0.3333, 0.2225], ["Si", 0.3333, 0.6667, 0.2225], ["Si", 0.3333, 0.1667, 0.2225], ["Si", 0.5, 0.5, 0.2225], ["Si", 0.6667, 0.8333, 0.2225], ["Si", 0.5, 1.0, 0.2225], ["Si", 0.6667, 0.3333, 0.2225], ["Si", 0.8333, 0.6667, 0.2225], ["Si", 0.8333, 0.1667, 0.2225], ["C", 0.1667, 0.6667, 0.2364], ["C", 0.3333, 0.0, 0.2364], ["C", 0.1667, 0.1667, 0.2364], ["C", 0.3333, 0.5, 0.2364], ["C", 0.5, 0.8333, 0.2364], ["C", 0.5, 0.3333, 0.2364], ["C", 0.6667, 0.6667, 0.2364], ["C", 0.8333, 0.0, 0.2364], ["C", 0.6667, 0.1667, 0.2364], ["C", 0.8333, 0.5, 0.2364], ["C", 0.0, 0.8333, 0.2364], ["C", 0.0, 0.3333, 0.2364], ["H", 0.1667, 0.6667, 0.2601], ["H", 0.3333, 0.0, 0.2601], ["H", 0.1667, 0.1667, 0.2601], ["H", 0.3333, 0.5, 0.2601], ["H", 0.5, 0.8333, 0.2601], ["H", 0.5, 0.3333, 0.2601], ["H", 0.6667, 0.6667, 0.2601], ["H", 0.8333, 0.0, 0.2601], ["H", 0.6667, 0.1667, 0.2601], ["H", 0.8333, 0.5, 0.2601], ["H", 0.0, 0.8333, 0.2601], ["H", 0.0, 0.3333, 0.2601], ["O", 0.8836, 0.0811, 0.7855], ["Y", 0.9779, 0.7464, 0.7482], ["Ho", 0.2848, 0.0258, 0.7991], ["Ho", 0.6071, 0.4612, 0.6722], ["O", 0.0584, 0.8624, 0.7914], ["Ho", 0.7995, 0.0025, 0.8723], ["O", 0.5116, 0.531, 0.966], ["O", 0.316, 0.039, 0.851], ["O", 0.2925, 0.8358, 0.9004], ["O", 0.5156, 0.6976, 0.8708], ["O", 0.3711, 0.1063, 0.7521], ["O", 0.4367, 0.9376, 0.8016], ["O", 0.6923, 0.9138, 0.8308], ["O", 0.6625, 0.3218, 0.6425], ["Y", 0.0737, 0.2775, 0.8038], ["O", 0.2054, 0.2897, 0.9014], ["O", 0.6837, 0.826, 0.6418], ["O", 0.3878, 0.9089, 0.6967], ["Y", 0.3003, 0.4988, 0.6736], ["Y", 0.6836, 0.0864, 0.8041], ["O", 0.8782, 0.274, 0.7181], ["O", 0.0068, 0.1881, 0.8511], ["O", 0.2857, 0.4907, 0.8191], ["O", 0.6642, 0.1307, 0.854], ["Ho", 0.7651, 0.4915, 0.9291], ["O", 0.6209, 0.2829, 0.6984], ["Ho", 0.8593, 0.3345, 0.6727], ["Ho", 0.4524, 0.4262, 0.8068], ["O", 0.5328, 0.2102, 0.9096], ["O", 0.9315, 0.8448, 0.8513], ["O", 0.0056, 0.0214, 0.9637], ["O", 0.3366, 0.1839, 0.9625], ["Ho", 0.4552, 0.1086, 0.6709], ["O", 0.844, 0.1729, 0.9648], ["O", 0.0028, 0.5035, 0.9615], ["O", 0.1171, 0.5154, 0.6952], ["Y", 0.3, 0.5093, 0.8706], ["Y", 0.1158, 0.8038, 0.8679], ["O", 0.3495, 0.327, 0.6943], ["O", 0.9691, 0.6669, 0.9079], ["O", 0.3342, 0.1697, 0.6419], ["Y", 0.1586, 0.7244, 0.6756], ["O", 0.4535, 0.6602, 0.7012], ["Ho", 0.3889, 0.3833, 0.9323], ["Ho", 0.854, 0.8143, 0.6776], ["O", 0.1884, 0.3491, 0.9648], ["O", 0.0333, 0.7946, 0.7013], ["Y", 0.1903, 0.1525, 0.8636], ["Y", 0.4275, 0.9112, 0.7453], ["Ho", 0.1613, 0.6288, 0.9254], ["Y", 0.8501, 0.8652, 0.8045], ["Y", 0.3068, 0.6899, 0.7977], ["O", 0.1853, 0.8649, 0.6409], ["Y", 0.8007, 0.483, 0.8084], ["Y", 0.6231, 0.2947, 0.7464], ["Ho", 0.7081, 0.6524, 0.8661], ["O", 0.67, 0.8497, 0.9645], ["Y", 0.0258, 0.2046, 0.9345], ["O", 0.8114, 0.8037, 0.7579], ["Ho", 0.0471, 0.4687, 0.74], ["O", 0.0645, 0.1032, 0.7142], ["O", 0.8357, 0.1717, 0.6433], ["O", 0.8652, 0.2024, 0.904], ["O", 0.797, 0.8415, 0.9035], ["O", 0.3405, 0.5771, 0.9216], ["O", 0.1417, 0.9961, 0.9028], ["O", 0.3359, 0.6818, 0.6437], ["O", 0.7277, 0.9031, 0.7044], ["O", 0.4813, 0.7527, 0.7653], ["O", 0.1549, 0.3231, 0.6422], ["Ho", 0.2728, 0.2531, 0.7399], ["O", 0.9896, 0.9836, 0.6424], ["O", 0.4938, 0.4297, 0.7575], ["O", 0.7202, 0.6179, 0.7045], ["O", 0.478, 0.5039, 0.6416], ["O", 0.413, 0.3626, 0.8568], ["O", 0.608, 0.5371, 0.9101], ["O", 0.0972, 0.5033, 0.8852], ["O", 0.1656, 0.8387, 0.9611], ["O", 0.6441, 0.0994, 0.7555], ["O", 0.1499, 0.3572, 0.7586], ["Y", 0.572, 0.7383, 0.9237], ["O", 0.5987, 0.9425, 0.9032], ["Y", 0.9618, 0.8445, 0.932], ["Y", 0.5451, 0.2505, 0.8605], ["O", 0.7696, 0.4566, 0.8614], ["O", 0.8287, 0.6612, 0.9635], ["O", 0.2478, 0.7299, 0.8425], ["O", 0.0027, 0.5189, 0.6429], ["Y", 0.9066, 0.3416, 0.8639], ["Ho", 0.4623, 0.8857, 0.8616], ["Ho", 0.3303, 0.0183, 0.9293], ["O", 0.241, 0.206, 0.8051], ["O", 0.5183, 0.0008, 0.6409], ["O", 0.6759, 0.3266, 0.9634], ["O", 0.8521, 0.5008, 0.7599], ["Y", 0.5939, 0.6678, 0.7373], ["O", 0.4862, 0.9971, 0.9631], ["Y", 0.1506, 0.1527, 0.6691], ["O", 0.588, 0.2953, 0.8065], ["Y", 0.6707, 0.1271, 0.9323], ["Y", 0.8587, 0.0738, 0.7355], ["Y", 0.5487, 0.8506, 0.6732], ["O", 0.1832, 0.7058, 0.7586], ["O", 0.8069, 0.6439, 0.6435], ["O", 0.6877, 0.6118, 0.8171], ["O", 0.9095, 0.3515, 0.8145]]}, "structure_after_r2scan": {"lattice_angstrom": [[9.228, 5.328, 0.0], [-9.228, 5.328, 0.0], [0.0, 0.0, 45.267]], "sites_fractional": [["Si", 0.9969, 0.499, 0.6057], ["Si", 0.1698, 0.8389, 0.606], ["Si", 0.9942, 0.9911, 0.6058], ["Si", 0.163, 0.3329, 0.6055], ["Si", 0.3321, 0.6675, 0.6067], ["Si", 0.3327, 0.1682, 0.606], ["Si", 0.4955, 0.5014, 0.606], ["Si", 0.6687, 0.8285, 0.6056], ["Si", 0.5043, 1.0, 0.6054], ["Si", 0.6683, 0.3328, 0.6055], ["Si", 0.8312, 0.661, 0.6059], ["Si", 0.8339, 0.1638, 0.6063], ["C", 0.1663, 0.6682, 0.5928], ["C", 0.3372, 0.0033, 0.5921], ["C", 0.1635, 0.1639, 0.5928], ["C", 0.3297, 0.5002, 0.5919], ["C", 0.5007, 0.8314, 0.5924], ["C", 0.4996, 0.3343, 0.5927], ["C", 0.6653, 0.6629, 0.5914], ["C", 0.8325, 0.9977, 0.5918], ["C", 0.6683, 0.166, 0.5918], ["C", 0.8323, 0.4975, 0.591], ["C", 0.9995, 0.8299, 0.5918], ["C", 0.9982, 0.3325, 0.5918], ["Si", 0.1664, 0.6668, 0.5504], ["Si", 0.3342, 0.0008, 0.5501], ["Si", 0.1658, 0.1659, 0.5503], ["Si", 0.3326, 0.5004, 0.5501], ["Si", 0.5, 0.8327, 0.5502], ["Si", 0.5001, 0.3336, 0.5503], ["Si", 0.6663, 0.6657, 0.55], ["Si", 0.8331, 0.9996, 0.5501], ["Si", 0.6672, 0.1666, 0.55], ["Si", 0.8331, 0.4995, 0.5498], ["Si", 0.9997, 0.8324, 0.5501], ["Si", 0.9994, 0.3331, 0.55], ["C", 0.1667, 0.5, 0.536], ["C", 0.3333, 0.8333, 0.536], ["C", 0.1667, 1.0, 0.536], ["C", 0.3333, 0.3333, 0.536], ["C", 0.5, 0.6667, 0.536], ["C", 0.5, 0.1667, 0.536], ["C", 0.6667, 0.5, 0.536], ["C", 0.8333, 0.8333, 0.536], ["C", 0.6667, 1.0, 0.536], ["C", 0.8333, 0.3333, 0.536], ["C", 0.0, 0.6667, 0.536], ["C", 0.0, 0.1667, 0.536], ["Si", 0.1667, 0.5, 0.4941], ["Si", 0.3333, 0.8333, 0.4941], ["Si", 0.1667, 1.0, 0.4941], ["Si", 0.3333, 0.3333, 0.4941], ["Si", 0.5, 0.6667, 0.4941], ["Si", 0.5, 0.1667, 0.4941], ["Si", 0.6667, 0.5, 0.4941], ["Si", 0.8333, 0.8333, 0.4941], ["Si", 0.6667, 1.0, 0.4941], ["Si", 0.8333, 0.3333, 0.4941], ["Si", 0.0, 0.6667, 0.4941], ["Si", 0.0, 0.1667, 0.4941], ["C", 0.1667, 0.6667, 0.4802], ["C", 0.3333, 0.0, 0.4802], ["C", 0.1667, 0.1667, 0.4802], ["C", 0.3333, 0.5, 0.4802], ["C", 0.5, 0.8333, 0.4802], ["C", 0.5, 0.3333, 0.4802], ["C", 0.6667, 0.6667, 0.4802], ["C", 0.8333, 0.0, 0.4802], ["C", 0.6667, 0.1667, 0.4802], ["C", 0.8333, 0.5, 0.4802], ["C", 0.0, 0.8333, 0.4802], ["C", 0.0, 0.3333, 0.4802], ["Si", 0.1667, 0.6667, 0.4385], ["Si", 0.3333, 0.0, 0.4385], ["Si", 0.1667, 0.1667, 0.4385], ["Si", 0.3333, 0.5, 0.4385], ["Si", 0.5, 0.8333, 0.4385], ["Si", 0.5, 0.3333, 0.4385], ["Si", 0.6667, 0.6667, 0.4385], ["Si", 0.8333, 0.0, 0.4385], ["Si", 0.6667, 0.1667, 0.4385], ["Si", 0.8333, 0.5, 0.4385], ["Si", 0.0, 0.8333, 0.4385], ["Si", 0.0, 0.3333, 0.4385], ["C", 1.0, 0.5, 0.4247], ["C", 0.1667, 0.8333, 0.4247], ["C", 0.0, 0.0, 0.4247], ["C", 0.1667, 0.3333, 0.4247], ["C", 0.3333, 0.6667, 0.4247], ["C", 0.3333, 0.1667, 0.4247], ["C", 0.5, 0.5, 0.4247], ["C", 0.6667, 0.8333, 0.4247], ["C", 0.5, 1.0, 0.4247], ["C", 0.6667, 0.3333, 0.4247], ["C", 0.8333, 0.6667, 0.4247], ["C", 0.8333, 0.1667, 0.4247], ["Si", 1.0, 0.5, 0.3829], ["Si", 0.1667, 0.8333, 0.3829], ["Si", 0.0, 0.0, 0.3829], ["Si", 0.1667, 0.3333, 0.3829], ["Si", 0.3333, 0.6667, 0.3829], ["Si", 0.3333, 0.1667, 0.3829], ["Si", 0.5, 0.5, 0.3829], ["Si", 0.6667, 0.8333, 0.3829], ["Si", 0.5, 1.0, 0.3829], ["Si", 0.6667, 0.3333, 0.3829], ["Si", 0.8333, 0.6667, 0.3829], ["Si", 0.8333, 0.1667, 0.3829], ["C", 0.1667, 0.6667, 0.369], ["C", 0.3333, 0.0, 0.369], ["C", 0.1667, 0.1667, 0.369], ["C", 0.3333, 0.5, 0.369], ["C", 0.5, 0.8333, 0.369], ["C", 0.5, 0.3333, 0.369], ["C", 0.6667, 0.6667, 0.369], ["C", 0.8333, 0.0, 0.369], ["C", 0.6667, 0.1667, 0.369], ["C", 0.8333, 0.5, 0.369], ["C", 0.0, 0.8333, 0.369], ["C", 0.0, 0.3333, 0.369], ["H", 0.1667, 0.6667, 0.3453], ["H", 0.3333, 0.0, 0.3453], ["H", 0.1667, 0.1667, 0.3453], ["H", 0.3333, 0.5, 0.3453], ["H", 0.5, 0.8333, 0.3453], ["H", 0.5, 0.3333, 0.3453], ["H", 0.6667, 0.6667, 0.3453], ["H", 0.8333, 0.0, 0.3453], ["H", 0.6667, 0.1667, 0.3453], ["H", 0.8333, 0.5, 0.3453], ["H", 0.0, 0.8333, 0.3453], ["H", 0.0, 0.3333, 0.3453], ["Si", 0.997, 0.4962, 0.9978], ["Si", 0.1661, 0.8351, 0.9976], ["Si", 0.0008, 0.0057, 0.9979], ["Si", 0.1703, 0.3346, 0.0003], ["Si", 0.3342, 0.6674, 0.0081], ["Si", 0.3332, 0.1682, 0.9988], ["Si", 0.5052, 0.5078, 0.0006], ["Si", 0.6687, 0.8381, 0.9982], ["Si", 0.4957, 0.9997, 0.9994], ["Si", 0.6648, 0.3311, 0.9991], ["Si", 0.8315, 0.6647, 0.9991], ["Si", 0.8351, 0.1689, 0.9991], ["C", 0.1649, 0.6667, 0.0122], ["C", 0.3309, 0.0002, 0.0132], ["C", 0.1677, 0.1676, 0.0136], ["C", 0.335, 0.5014, 0.015], ["C", 0.501, 0.8354, 0.0138], ["C", 0.4998, 0.3358, 0.0132], ["C", 0.6703, 0.6725, 0.0137], ["C", 0.834, 0.0022, 0.0131], ["C", 0.6654, 0.1648, 0.0132], ["C", 0.8334, 0.4992, 0.0131], ["C", 0.9998, 0.8348, 0.0119], ["C", 0.0021, 0.335, 0.0132], ["Si", 0.1654, 0.6665, 0.0559], ["Si", 0.3325, 0.0005, 0.055], ["Si", 0.1662, 0.166, 0.0552], ["Si", 0.3335, 0.4994, 0.0568], ["Si", 0.5012, 0.8343, 0.0563], ["Si", 0.5001, 0.3335, 0.0551], ["Si", 0.6683, 0.6682, 0.0553], ["Si", 0.8338, 0.0001, 0.0549], ["Si", 0.6663, 0.1664, 0.055], ["Si", 0.833, 0.4993, 0.0549], ["Si", 0.0, 0.8343, 0.0545], ["Si", 0.9996, 0.333, 0.0551], ["C", 0.1667, 0.5, 0.0694], ["C", 0.3333, 0.8333, 0.0694], ["C", 0.1667, 1.0, 0.0694], ["C", 0.3333, 0.3333, 0.0694], ["C", 0.5, 0.6667, 0.0694], ["C", 0.5, 0.1667, 0.0694], ["C", 0.6667, 0.5, 0.0694], ["C", 0.8333, 0.8333, 0.0694], ["C", 0.6667, 1.0, 0.0694], ["C", 0.8333, 0.3333, 0.0694], ["C", 0.0, 0.6667, 0.0694], ["C", 0.0, 0.1667, 0.0694], ["Si", 0.1667, 0.5, 0.1112], ["Si", 0.3333, 0.8333, 0.1112], ["Si", 0.1667, 1.0, 0.1112], ["Si", 0.3333, 0.3333, 0.1112], ["Si", 0.5, 0.6667, 0.1112], ["Si", 0.5, 0.1667, 0.1112], ["Si", 0.6667, 0.5, 0.1112], ["Si", 0.8333, 0.8333, 0.1112], ["Si", 0.6667, 1.0, 0.1112], ["Si", 0.8333, 0.3333, 0.1112], ["Si", 0.0, 0.6667, 0.1112], ["Si", 0.0, 0.1667, 0.1112], ["C", 0.1667, 0.6667, 0.1252], ["C", 0.3333, 0.0, 0.1252], ["C", 0.1667, 0.1667, 0.1252], ["C", 0.3333, 0.5, 0.1252], ["C", 0.5, 0.8333, 0.1252], ["C", 0.5, 0.3333, 0.1252], ["C", 0.6667, 0.6667, 0.1252], ["C", 0.8333, 0.0, 0.1252], ["C", 0.6667, 0.1667, 0.1252], ["C", 0.8333, 0.5, 0.1252], ["C", 0.0, 0.8333, 0.1252], ["C", 0.0, 0.3333, 0.1252], ["Si", 0.1667, 0.6667, 0.1669], ["Si", 0.3333, 0.0, 0.1669], ["Si", 0.1667, 0.1667, 0.1669], ["Si", 0.3333, 0.5, 0.1669], ["Si", 0.5, 0.8333, 0.1669], ["Si", 0.5, 0.3333, 0.1669], ["Si", 0.6667, 0.6667, 0.1669], ["Si", 0.8333, 0.0, 0.1669], ["Si", 0.6667, 0.1667, 0.1669], ["Si", 0.8333, 0.5, 0.1669], ["Si", 0.0, 0.8333, 0.1669], ["Si", 0.0, 0.3333, 0.1669], ["C", 1.0, 0.5, 0.1807], ["C", 0.1667, 0.8333, 0.1807], ["C", 0.0, 0.0, 0.1807], ["C", 0.1667, 0.3333, 0.1807], ["C", 0.3333, 0.6667, 0.1807], ["C", 0.3333, 0.1667, 0.1807], ["C", 0.5, 0.5, 0.1807], ["C", 0.6667, 0.8333, 0.1807], ["C", 0.5, 1.0, 0.1807], ["C", 0.6667, 0.3333, 0.1807], ["C", 0.8333, 0.6667, 0.1807], ["C", 0.8333, 0.1667, 0.1807], ["Si", 1.0, 0.5, 0.2225], ["Si", 0.1667, 0.8333, 0.2225], ["Si", 0.0, 0.0, 0.2225], ["Si", 0.1667, 0.3333, 0.2225], ["Si", 0.3333, 0.6667, 0.2225], ["Si", 0.3333, 0.1667, 0.2225], ["Si", 0.5, 0.5, 0.2225], ["Si", 0.6667, 0.8333, 0.2225], ["Si", 0.5, 1.0, 0.2225], ["Si", 0.6667, 0.3333, 0.2225], ["Si", 0.8333, 0.6667, 0.2225], ["Si", 0.8333, 0.1667, 0.2225], ["C", 0.1667, 0.6667, 0.2364], ["C", 0.3333, 0.0, 0.2364], ["C", 0.1667, 0.1667, 0.2364], ["C", 0.3333, 0.5, 0.2364], ["C", 0.5, 0.8333, 0.2364], ["C", 0.5, 0.3333, 0.2364], ["C", 0.6667, 0.6667, 0.2364], ["C", 0.8333, 0.0, 0.2364], ["C", 0.6667, 0.1667, 0.2364], ["C", 0.8333, 0.5, 0.2364], ["C", 0.0, 0.8333, 0.2364], ["C", 0.0, 0.3333, 0.2364], ["H", 0.1667, 0.6667, 0.2601], ["H", 0.3333, 0.0, 0.2601], ["H", 0.1667, 0.1667, 0.2601], ["H", 0.3333, 0.5, 0.2601], ["H", 0.5, 0.8333, 0.2601], ["H", 0.5, 0.3333, 0.2601], ["H", 0.6667, 0.6667, 0.2601], ["H", 0.8333, 0.0, 0.2601], ["H", 0.6667, 0.1667, 0.2601], ["H", 0.8333, 0.5, 0.2601], ["H", 0.0, 0.8333, 0.2601], ["H", 0.0, 0.3333, 0.2601], ["O", 0.8556, 0.0315, 0.7851], ["Y", 0.9667, 0.7069, 0.7484], ["Ho", 0.2783, 0.9921, 0.7953], ["Ho", 0.554, 0.3994, 0.6723], ["O", 0.0505, 0.832, 0.7904], ["Ho", 0.8042, 0.9441, 0.871], ["O", 0.506, 0.5278, 0.9653], ["O", 0.2969, 0.002, 0.8467], ["O", 0.2975, 0.818, 0.901], ["O", 0.5056, 0.6372, 0.8692], ["O", 0.3497, 0.065, 0.7491], ["O", 0.4009, 0.8701, 0.8019], ["O", 0.6695, 0.8577, 0.8313], ["O", 0.6724, 0.3306, 0.6419], ["Y", 0.0536, 0.2286, 0.8026], ["O", 0.2154, 0.2697, 0.9007], ["O", 0.6754, 0.8183, 0.6415], ["O", 0.3441, 0.8527, 0.6957], ["Y", 0.2987, 0.4978, 0.6756], ["Y", 0.6429, 0.0157, 0.8019], ["O", 0.834, 0.2384, 0.7179], ["O", 0.9996, 0.1413, 0.8494], ["O", 0.2582, 0.4354, 0.8209], ["O", 0.6597, 0.0854, 0.8509], ["Ho", 0.7822, 0.4801, 0.9312], ["O", 0.5662, 0.2197, 0.6961], ["Ho", 0.8358, 0.3141, 0.6711], ["Ho", 0.4338, 0.4027, 0.8053], ["O", 0.5329, 0.1448, 0.9066], ["O", 0.9074, 0.7972, 0.8504], ["O", 0.0035, 0.0177, 0.9618], ["O", 0.335, 0.1674, 0.9624], ["Ho", 0.3878, 0.0411, 0.6716], ["O", 0.8436, 0.1764, 0.9631], ["O", 0.9991, 0.4974, 0.9616], ["O", 0.0932, 0.4805, 0.6947], ["Y", 0.2796, 0.4769, 0.872], ["Y", 0.1188, 0.7863, 0.8683], ["O", 0.3281, 0.3199, 0.6959], ["O", 0.9837, 0.653, 0.9079], ["O", 0.3299, 0.1725, 0.6432], ["Y", 0.1228, 0.6856, 0.673], ["O", 0.4353, 0.6652, 0.7078], ["Ho", 0.3846, 0.357, 0.9347], ["Ho", 0.836, 0.7857, 0.6768], ["O", 0.1948, 0.3452, 0.9648], ["O", 0.9984, 0.7438, 0.7012], ["Y", 0.1955, 0.1311, 0.8627], ["Y", 0.3937, 0.8078, 0.7417], ["Ho", 0.1636, 0.6178, 0.9262], ["Y", 0.8288, 0.8129, 0.804], ["Y", 0.2627, 0.6283, 0.8009], ["O", 0.189, 0.8612, 0.6421], ["Y", 0.7811, 0.4254, 0.8058], ["Y", 0.5961, 0.2157, 0.744], ["Ho", 0.6892, 0.5895, 0.8653], ["O", 0.6589, 0.8502, 0.9625], ["Y", 0.0313, 0.2461, 0.9303], ["O", 0.7886, 0.7469, 0.7575], ["Ho", 0.0185, 0.4248, 0.7391], ["O", 0.0518, 0.0714, 0.7128], ["O", 0.8374, 0.164, 0.6426], ["O", 0.8502, 0.1322, 0.901], ["O", 0.7902, 0.7817, 0.9032], ["O", 0.3359, 0.5582, 0.9202], ["O", 0.146, 0.9722, 0.9], ["O", 0.3325, 0.6724, 0.6438], ["O", 0.725, 0.8868, 0.7022], ["O", 0.4378, 0.6564, 0.7712], ["O", 0.1583, 0.332, 0.642], ["Ho", 0.2554, 0.2136, 0.7412], ["O", 0.985, 0.9738, 0.6422], ["O", 0.4762, 0.3859, 0.7571], ["O", 0.6737, 0.5811, 0.6987], ["O", 0.4763, 0.5005, 0.642], ["O", 0.4174, 0.3197, 0.8522], ["O", 0.5989, 0.4838, 0.9108], ["O", 0.0567, 0.4234, 0.8972], ["O", 0.1639, 0.8283, 0.9611], ["O", 0.6073, 0.0134, 0.752], ["O", 0.1023, 0.2949, 0.7559], ["Y", 0.5754, 0.6917, 0.9249], ["O", 0.5995, 0.8825, 0.9004], ["Y", 0.9715, 0.8395, 0.9321], ["Y", 0.5343, 0.1953, 0.8593], ["O", 0.7531, 0.4027, 0.859], ["O", 0.8255, 0.6557, 0.9626], ["O", 0.239, 0.6627, 0.8502], ["O", 0.9902, 0.4974, 0.6419], ["Y", 0.8868, 0.2881, 0.8631], ["Ho", 0.4675, 0.83, 0.862], ["Ho", 0.3329, 0.0003, 0.9295], ["O", 0.2386, 0.1794, 0.7967], ["O", 0.5131, 0.9983, 0.6422], ["O", 0.6626, 0.3242, 0.9635], ["O", 0.8394, 0.4623, 0.7583], ["Y", 0.5728, 0.6111, 0.7383], ["O", 0.4804, 0.9855, 0.9636], ["Y", 0.1286, 0.1509, 0.6687], ["O", 0.5901, 0.2168, 0.7999], ["Y", 0.6611, 0.0538, 0.9316], ["Y", 0.8451, 0.0464, 0.7348], ["Y", 0.5453, 0.8441, 0.6732], ["O", 0.1617, 0.6536, 0.758], ["O", 0.8277, 0.6506, 0.6415], ["O", 0.6749, 0.5594, 0.8156], ["O", 0.9404, 0.3526, 0.8155]]}, "definitions": "The barrier for holes is the channel's valence edge less the insulator's, and that for electrons is the insulator's conduction edge less the channel's. By our own rule, the glass's valence edge passes over one filled level for every 20 anions, which in oxides usually puts it 0.2 to 0.7 eV under the highest, and with nitrogen can put it further. Its conduction edge passes over up to as many empty levels that are spread over fewer than ten atoms.", "run_times": ["r²SCAN and HSE06 on the channel's crystal in our DFT code (8 atoms): 8 s on 16 vCPUs (Intel Xeon).", "melt, quench and vibrations of the glass with PET-MAD, 6 runs (100 atoms): 1,568 to 2,231 s each on 4 vCPUs (AMD EPYC).", "r²SCAN relaxation of the glass in our DFT code, 6 runs (100 atoms): 233 to 641 s each on 16 vCPUs (Intel Xeon).", "levels of the glass in our DFT code, once with HSE06 and twice with dielectric-dependent PBE0, 6 runs (100 atoms): 333 to 576 s each on 16 vCPUs (Intel Xeon).", "melt and quench of the insulator on the channel with PET-MAD, 10 runs (275 atoms): 631 to 1,515 s each on 16 vCPUs (AMD EPYC, Intel Xeon).", "r²SCAN relaxation of the stack in our DFT code, 10 runs (371 atoms): 283 to 717 s each on 16 vCPUs (Intel Xeon)."]}